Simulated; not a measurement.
{"material": "A monolayer of In₂S₃, of α-In₂Se₃'s type", "series": ["A monolayer of In₂S₃: the biaxial strain changes", "Monolayers of α-In₂Se₃'s type, with X and In: the element X changes", "Monolayers of α-In₂Se₃'s type, with S and X: the element X changes", "Monolayers of α-In₂Se₃'s type, with S–X–S–In–S from the bottom: the element X changes", "Monolayers of α-In₂Se₃'s type, with S–In–X–In–S from the bottom: the element X changes", "Monolayers of α-In₂Se₃'s type, with S–In–S–In–X from the bottom: the element X changes"], "method": "Plane-wave PAW DFT in VASP, with static nuclei and a dipole correction, for a free-standing layer. It's relaxed in r²SCAN+rVV10 at 500 eV and 9×9 k-points, and everything is relaxed again in each of r²SCAN, PBEsol and LDA. The polar form's lattice is relaxed. HSE06 gives single points on the r²SCAN+rVV10 structures, at 350 eV and 6×6 k-points. Levels are generalised Kohn–Sham ones, on the mesh and the lines of symmetry, or for HSE06 on its mesh and at the main method's edges and valleys. Spin–orbit coupling is left out unless it's named, and starts with spin were tried in r²SCAN+rVV10. The layer's type of structure is assumed, and it may never have been made in that form. The polar form is tested by shaking it and relaxing it again without symmetry, in one cell. A reversal is the same in every cell, on the polar form's lattice. Its path is a climbing-image elastic band without symmetry, by way of the lowest of several forms that lie midway between the polarities. Any other of those that lies under that band's top gets a band too, and the lowest top, to within 1%, is the barrier. It's tested for a lower way beside it, by its curvatures or, if it's a midway form, by a shake. HSE06's barrier is the summit of a curve through its energies and slopes at every point of r²SCAN+rVV10's path, and not its own saddle's. Where a path has both halves, only the lower one counts, since with its image it makes a whole path. Real layers switch by nuclei and moving walls, so the barrier gives no coercive field or Curie temperature. The FFT grids are set by hand, so that compared runs share them, and VASP warns wherever one is under its accurate size.", "definitions": "The cell is hexagonal, with 5 atoms. In the polar form the planes are stacked as AbBcA from the bottom, so that the lower metal is fourfold and the upper one sixfold, and reversal swaps those. The polar shift is the middle anion's height over the metals' mean. A metal counts as sixfold if its second distance to that anion is under 1.38 times its first, unless both metals' are over 1.3 times and they have slid over 0.3 of the lattice constant from the stacking AbCaB. The potential's step is the electrostatic potential in the vacuum above less that below, and so is positive where the dipole points up. An electron's vacuum level is that much higher below than above. The polarisation is the dipole per area, which is ε₀ times the step. The barrier is the top of the path over the polar form, with that form's lattice held.", "known_errors": ["Against measurements, r²SCAN+rVV10's mean absolute error, as a share of their mean, is 0.4% for lattice constants (16 values; 8% in changes between like cases, with 15 of 16 the right way; mark met); 21% for polar displacements in the types of NbOI₂ and CuInP₂S₆ (8 values, mostly too low; 33% in changes between like cases, with 5 of 5 the right way; mark missed); 5% for the metals' pairing in NbOI₂'s type (3 values, mostly too high; 16% in changes between like cases, with 3 of 3 the right way; mark met); and it's right on whether one cell is polar, antipolar or centred for 17 of 17 compounds (mark met). The marks are our own, and were set beforehand. Nearly all those measurements are of bulk crystals, and some at room temperature. They don't include the lattices of SnS, SnSe, GeS or GeSe, on which the methods differ far more.", "Polarisations and barriers weren't checked against measurements. In an early sample of these monolayers, r²SCAN+rVV10's barriers differ from the RPA's by 4.6% (4 cases, mostly above, and 8% at worst). A barrier depends steeply on the lattice. Repeats with other shakes and four times the search found no lower form, and moved the relaxed barriers by up to 0.2 meV a cell in SnS, GeSe and In₂Se₃, and 2.5 meV (0.9%) in CuInP₂S₆.", "In an early sample, Quantum ESPRESSO differs from VASP by 0.1% (2 cases, mostly below, and 0.8% at worst) in the polarisation, and 3.0% (2 cases, and 47% at worst) in the barrier. Each such percentage is the sum of the differences' sizes over the sum of the values'. A later case can differ by more than the sample's worst.", "Band edges and gaps weren't checked against measurements. These methods' gaps, HSE06's included, are usually under a free layer's quasiparticle gap."], "verdict": {"r²SCAN+rVV10": "The polar form is a local minimum.", "r²SCAN": "The polar form is a local minimum.", "PBEsol": "The polar form is a local minimum.", "LDA": "The polar form is a local minimum.", "methods_agree_on_whether_it_has_a_stable_polar_form": "yes", "lower_forms": "Another form, listed below or met on the path of reversal, lies under it by at least 52 meV a cell in r²SCAN+rVV10, 7 meV a cell in r²SCAN, 55 meV a cell in PBEsol and 75 meV a cell in LDA."}, "form_relaxed_from_a_polar_start": {"r²SCAN+rVV10": {"lattice_A": [3.87], "thickness_A": 6.36, "polar_shift_A": 0.377}, "r²SCAN": {"lattice_A": [3.889], "thickness_A": 6.35, "polar_shift_A": 0.378}, "PBEsol": {"lattice_A": [3.861], "thickness_A": 6.35, "polar_shift_A": 0.391}, "LDA": {"lattice_A": [3.825], "thickness_A": 6.32, "polar_shift_A": 0.39}, "r²SCAN+rVV10_bonds_A": ["In: 1 S at 2.38, 3 S at 2.51", "In: 3 S at 2.54, 3 S at 2.77"], "polarisation_pC_per_m": {"r²SCAN+rVV10": -14.51, "r²SCAN": -14.35, "PBEsol": -13.28, "LDA": -13.56, "HSE06": -14.98}, "potential's_step_V": {"r²SCAN+rVV10": -1.639, "r²SCAN": -1.621, "PBEsol": -1.5, "LDA": -1.531, "HSE06": -1.691}, "gap_eV": {"r²SCAN+rVV10": 1.622, "r²SCAN": 1.616, "PBEsol": 1.179, "PBEsol with spin–orbit coupling": 1.177, "LDA": 1.138, "HSE06": 2.081}, "valence_and_conduction_edges_against_the_vacuum_above_eV": {"r²SCAN+rVV10": [-7.41, -5.789], "r²SCAN": [-7.408, -5.792], "PBEsol": [-7.025, -5.846], "PBEsol with spin–orbit coupling": [-7.021, -5.844], "LDA": [-7.17, -6.032], "HSE06": [-7.748, -5.667]}, "their_places": {"r²SCAN+rVV10": ["0.25 of the way from Γ to M", "Γ"], "PBEsol with spin–orbit coupling": ["0.29 of the way from Γ to M", "Γ"], "HSE06": ["0.25 of the way from Γ to M", "Γ"]}}, "other_forms'_energies_on_that_lattice_meV_per_cell": {"with sixfold metals and the middle anion centred (AbCaB)": {"r²SCAN+rVV10": 16.7, "r²SCAN": 77.23, "PBEsol": 15.71, "LDA": -12.18, "HSE06": 130.22}, "with sixfold metals and the middle anion off-centre": {"r²SCAN+rVV10": -25.54, "r²SCAN": 19.28, "PBEsol": -27.46, "LDA": -49.12}, "polar, but stacked as AbBaC": {"r²SCAN+rVV10": 4.96, "r²SCAN": 4.51, "PBEsol": 6.29, "LDA": 7.6}}, "other_forms'_energies_on_their_own_lattices_meV_per_cell": {"with sixfold metals and the middle anion centred (AbCaB)": {"r²SCAN+rVV10": -20.46, "r²SCAN": 36.98, "PBEsol": -21.84, "LDA": -46.54}, "with sixfold metals and the middle anion off-centre": {"r²SCAN+rVV10": -51.94, "r²SCAN": -7.16, "PBEsol": -54.98, "LDA": -74.68}, "polar, but stacked as AbBaC": {"r²SCAN+rVV10": 4.87, "r²SCAN": 4.44, "PBEsol": 6.19, "LDA": 7.46}}, "reversal_with_the_lattice_held": {"barrier_meV_per_cell": {"r²SCAN+rVV10": 24.6, "r²SCAN": 40.5, "PBEsol": 29.7, "LDA": 27.21, "HSE06": 52.44}, "deeper_well": "In r²SCAN+rVV10, PBEsol and LDA this path passes through a deeper well, out of which the climb is greater than the barrier.", "methods_agree_that_the_top_is_above_the_polar_form": "yes", "route": {"r²SCAN+rVV10": "Relaxed along its whole length. On part of it both metals are sixfold. Another band has its top at 24.6 meV.", "r²SCAN": "By the form with sixfold metals and the middle anion off-centre, with a top on each side of that.", "PBEsol": "Relaxed along its whole length. On part of it both metals are sixfold. Another band has its top at 29.7 meV.", "LDA": "Relaxed along its whole length. On part of it both metals are sixfold. Another band has its top at 27.2 meV."}, "r²SCAN+rVV10_path": {"distance_over_all_atoms_A": [0.0, 0.39, 0.83, 1.35, 1.73, 2.15, 2.63, 2.93, 3.41, 3.79, 4.27, 4.64, 5.04, 5.43], "energy_meV_per_cell": [0.0, 6.7, 20.3, 22.4, 5.6, -20.3, -24.8, -24.1, -14.2, 10.4, 24.6, 19.2, 6.8, 0.0], "HSE06_energy_meV_per_cell": [0.0, 8.8, 29.5, 50.4, 51.2, 45.0, 52.3, 57.0, 46.7, 51.4, 45.3, 28.3, 9.0, 0.1], "polar_shift_A": [0.38, 0.36, 0.32, 0.23, 0.15, 0.06, -0.02, 0.01, -0.09, -0.17, -0.27, -0.32, -0.36, -0.38], "potential's_step_V": [-1.64, -1.6, -1.45, -1.14, -0.79, -0.38, 0.16, -0.09, 0.48, 0.86, 1.27, 1.47, 1.6, 1.64], "bonds_at_the_top_A": ["In: 1 S at 2.51, 2 S at 2.55, 2 S at 2.72, 1 S at 2.96", "In: 1 S at 2.41, 1 S at 2.48, 2 S at 2.53"], "largest_force_left_at_the_top_eV_per_A": 0.013}}, "other_forms_in_larger_cells": {"search": "The learned potential PET-MAD relaxed 96 shaken starts in cells of 1×1, 2×1, 1×2, 3×1 and 2×2, on the polar form's lattice. r²SCAN+rVV10 then roughly relaxed its lowest other forms, which can lead back to one that is listed above.", "r²SCAN+rVV10": [{"cell": "3×1", "energy_over_the_polar_form_meV_per_cell": -38.0, "space_group_within_0.1_A": "P1", "size_of_its_step_V": 0.12, "thickness_A": 6.04}, {"cell": "2×1", "energy_over_the_polar_form_meV_per_cell": -32.0, "space_group_within_0.1_A": "P1", "size_of_its_step_V": 0.08, "thickness_A": 6.01}]}, "second_code": {"method": "PBEsol in Quantum ESPRESSO, with PseudoDojo's norm-conserving potentials at 90 Ry, on VASP's structures", "barrier_meV_per_cell": {"VASP": 29.7, "Quantum ESPRESSO": 29.74}, "polarisation_pC_per_m": {"VASP": -13.28, "Quantum ESPRESSO": -13.09}}, "r²SCAN+rVV10_structure_relaxed_from_a_polar_start": {"cell_A": [[3.3512, -1.9348, 0.0], [3.3512, 1.9348, 0.0], [0.0, 0.0, 21.0]], "fractional_positions": {"S": "0.0000 0.0000 0.3485; 0.3333 0.3333 0.5165; 0.0000 0.0000 0.6513", "In": "0.3333 0.3333 0.4031; 0.6667 0.6667 0.5941"}}, "run_times": ["a search for other forms with the learned potential PET-MAD (20 atoms): 146 s on 16 vCPUs (AMD EPYC).", "PBEsol single point in Quantum ESPRESSO, 2 runs (5 atoms): 57 s each on 16 vCPUs (AMD EPYC, Intel Xeon)."]}